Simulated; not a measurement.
{"formula": "Ti2AuIn", "space_group": "Pmmn", "property": "a calculation that gave no result", "of": {"calculation": "magnetocrystalline anisotropy", "settings": {"functional": "r2SCAN", "self-consistent": false}}, "method": {"name": "magnetocrystalline anisotropy, for the crystal as relaxed in r²SCAN", "program": "dft"}, "notes": ["The remaining notes are on the crystal's structure and ground state.", "r²SCAN can give a metal moments that are too large, or that the real one lacks, and can choose the wrong order."], "structure": {"origin_choice": 2, "cell": {"a": 4.688, "b": 5.975, "c": 5.143}, "sites": [["Ti", "4e", 0.25, 0.5013, 0.1553], ["Au", "2a", 0.25, 0.25, 0.6683], ["In", "2b", 0.25, 0.75, 0.6555]], "relaxed_in": "r²SCAN", "starting_structure": "a calculated one from the Open Quantum Materials Database"}, "ground_state": {"method": "r²SCAN", "program": "dft", "energy_above_hull_meV_per_atom": 0, "magnetic_order": "antiferromagnetic"}, "notes_on_the_results": {"notes": ["The anisotropy is not settled, since the spins' response to spin–orbit coupling could not be solved."]}, "run_times": {"this_calculation": ["r²SCAN single point with force-theorem magnetic anisotropy, stopped by an error (16 atoms, 128 k-points, spin-polarised): 57 s on 16 vCPUs (Intel Xeon)."]}}